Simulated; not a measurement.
{"formula": "MnPd3Cu", "space_group": "C2/c", "property": "plasma frequency and Fermi velocity", "method": {"name": "r²SCAN", "program": "The DFT code and BoltzTraP2 26.3.1", "known_error": "In our tests on 28 metals, its plasma frequencies missed the measured ones by 13% in the median and were mostly too high, most of all in the magnets Fe and FeSn, at 1.7 and 2.6 times the measured."}, "notes": ["The sums over the Fermi surface are at 300 K, without spin–orbit coupling, averaged over magnetic domains. The plasma frequency is Drude's, unscreened. All electrons are taken to have one mean free path λ, which isn't calculated. Correlations that make electrons heavier are left out.", "These are the figures of the magnetic order that is given, and can change much with that order.", "The remaining notes are on the crystal's structure and ground state.", "r²SCAN can give a metal moments that are too large, or that the real one lacks, and can choose the wrong order."], "caution": "Some of these results are doubtful; see the notes after them.", "values": {"plasma_frequency_eV": 3.98, "rms_fermi_velocity_1e5_m_per_s": 4.98, "resistivity_times_mean_free_path_1e-16_ohm_m2": 16.8, "lowest_plasma_frequency_eV": 3.04, "highest_plasma_frequency_eV": 4.57, "resistivity_times_mean_free_path_along_best_axis_1e-16_ohm_m2": 13.2, "resistivity_times_mean_free_path_along_worst_axis_1e-16_ohm_m2": 26.1}, "structure": {"cell": {"a": 4.591, "b": 14.01, "c": 4.586, "beta": 104.76}, "sites": [["Mn", "4e", 0, 0.1505, 0.25], ["Pd", "4e", 0, 0.5531, 0.25], ["Pd", "4e", 0, 0.7487, 0.25], ["Pd", "4e", 0, 0.944, 0.25], ["Cu", "4e", 0, 0.3514, 0.25]], "relaxed_in": "r²SCAN", "starting_structure": "a calculated one from the Alexandria database"}, "ground_state": {"method": "r²SCAN", "program": "dft", "energy_above_hull_meV_per_atom": 31, "magnetic_order": "antiferromagnetic"}, "notes_on_the_results": {"notes": ["The plasma frequency is 4.57 eV at 9° from [101], 4.18 at 9° from [10−1] and 3.04 along b, with a root mean square of 3.98. On their own k-mesh, these sums have 0.35 states per eV and atom at the Fermi level.", "The resistivity times λ is 13.2 × 10⁻¹⁶ Ω m² at 10° from [101], 15.5 at 10° from [10−1] and 26.1 along b, with a harmonic mean of 16.8.", "A check of the slopes at some points suggests that the interpolation makes the plasma frequency about 3% too low.", "The remaining notes are on the crystal's structure and ground state.", "A non-collinear magnetic order, of which none was calculated, is likely to be lower."]}, "run_times": {"this_property": ["r²SCAN single point with band energies, 65 runs (20 atoms, 384 k-points, spin-polarised): from 88 s to 3.1 min (both of those: bands at 228 k-points) on 16 vCPUs (AMD EPYC), summing to 2.4 h.", "BoltzTraP2, band interpolation and Boltzmann transport, 4 runs (20 atoms, 22 bands): from 5 s (151 irreducible k-points) to 49 s (2,882 irreducible k-points) on 4 vCPUs (AMD EPYC), summing to 71 s.", "BoltzTraP2, band interpolation and Boltzmann transport (20 atoms, 22 bands, 8,191 irreducible k-points): 2.7 min on 32 vCPUs (AMD EPYC).", "Together these used 40 vCPU-hours."]}}